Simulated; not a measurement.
{"formula": "PbBiO2F", "space_group": "P3m1", "property": "one free layer's structure and bands, and the energy to peel it off the crystal", "method": {"name": "r²SCAN+rVV10", "program": "dft", "known_error": "In our tests its exfoliation energies lay within the wide scatter of measurements for three crystals and 35% under the one measurement for a fourth, the gaps of 11 monolayers were on average a fifth narrower than tunnelling spectra give on a substrate (which itself narrows them), and the ionisation energies of three dichalcogenides were within 0.15 eV of the usual values on a substrate, so that with the narrow gaps their affinities came out 0.4 to 0.6 eV too large, while wide-gap BN's ionisation energy was 1.5 eV too small."}, "notes": ["A layer's two faces differ, and the crystal's layers all point one way, so the free layer's energy includes that of the field across it, which the crystal lacks.", "The layer is polar, so its ionisation energies and affinities are for its lower face and then its upper one, by the heights in its structure.", "The layer's values leave out spin–orbit coupling, which can narrow a gap by up to about 1 eV, and move its edges, where they have Pb or Bi states.", "The layer was relaxed with about 14 Å of vacuum between its images, keeping its symmetry, and wasn't tested for distortions or unstable vibrations. Its cell is converged to about 0.3% by its stress, with any steps made between relaxations in fixed cells.", "The space group and the ground state are the bulk crystal's, as are the sizes of the errors in the later notes, though their warnings about the method hold for the layer too.", "The remaining notes are on the crystal's structure and ground state.", "Without spin–orbit coupling, a wide gap in r²SCAN+rVV10 of an oxide of Bi is typically within about 10% of the measured edge of absorption.", "With spin–orbit coupling a gap in r²SCAN+rVV10 is usually too narrow, so it needn't be nearer the real one than the gap without."], "caution": "Some of these results are doubtful; see the notes after them.", "values": {"exfoliation_energy_meV_per_Å2": 40.0, "exfoliation_energy_meV_per_atom": 108, "exfoliation_energy_without_relaxing_the_layer_meV_per_Å2": 81.7, "layer_band_gap_eV": 3.06, "layer_gap_is_direct": true, "layer_valence_top_at": "M", "layer_conduction_bottom_at": "M", "layer_ionisation_energy_eV": [4.94, 6.66], "layer_electron_affinity_eV": [1.88, 3.6], "layer_step_in_vacuum_level_eV": 1.72, "layer_magnetic_order": "none", "layer_thickness_between_outermost_nuclei_Å": 3.82, "layer_strain_when_freed_percent": 0.0, "layer_spacing_in_the_crystal_Å": 6.12, "shortest_contact_between_layers_Å": 2.94}, "structure": {"free_layer": {"layer_group_in_its_standard_setting": "p3m1", "cell": {"a": 3.955, "b": 3.955, "gamma": 120.0}, "columns": ["element", "x", "y", "height_Å"], "atoms": [["Pb", 0.0, 0.0, -1.91], ["Bi", 0.3333, 0.6667, 0.981], ["O", 0.3333, 0.6667, -1.252], ["O", 0.0, 0.0, 0.286], ["F", 0.6667, 0.3333, 1.91]], "relaxed_in": "r²SCAN+rVV10"}, "bulk_crystal": {"cell": {"a": 3.955, "c": 6.118}, "sites": [["Pb", "1a", 0, 0, 0], ["Bi", "1b", "1/3", "2/3", 0.4772], ["O", "1a", 0, 0, 0.3899], ["O", "1b", "1/3", "2/3", 0.1262], ["F", "1c", "2/3", "1/3", 0.6965]], "relaxed_in": "r²SCAN+rVV10", "starting_structure": "a calculated one from the Materials Project"}}, "ground_state": {"method": "r²SCAN+rVV10", "program": "dft", "energy_above_hull_meV_per_atom": 29, "magnetic_order": "none"}, "notes_on_the_results": {"notes": ["Where the edges lie is less sure than the gap, since other valleys may come close.", "The layer's gap in HSE06 isn't given, since that is set up only for a layer with a gap of its own whose two faces' vacuum levels differ by under 0.5 eV.", "In the DFT code's r²SCAN+rVV10, with no dipole correction, the layer's gap is 2.98 eV with spin–orbit coupling and 3.10 eV without.", "The gap with spin–orbit coupling isn't given as a value, since its run lacks a dipole correction, and the field of so polar a layer's images can change its gap.", "The shortest contact between the crystal's layers is Pb–F, which may be partly a chemical bond, unlike those in the van der Waals crystals of our tests.", "The remaining notes are on the crystal's structure and ground state.", "The crystal's relaxation began in space group Cm with 5 atoms in the primitive cell, and ended within 0.03 Å of the higher symmetry of space group P3m1."]}, "run_times": {"this_property": ["r²SCAN+rVV10 single point, 8 runs (5 atoms): from 10 s (180 k-points) to 17 s (36 k-points, cell with vacuum) on 4 vCPUs (Intel Xeon), summing to 1.7 min.", "r²SCAN+rVV10 relaxation in a fixed cell (5 atoms, 36 k-points, cell with vacuum, 7 steps): 81 s on 4 vCPUs (Intel Xeon).", "r²SCAN+rVV10 single point with band energies, 4 runs (5 atoms, 36 k-points, cell with vacuum): from 13 s (bands at 21 k-points) to 25 s (bands at 55 k-points) on 4 vCPUs (Intel Xeon), summing to 76 s.", "r²SCAN+rVV10+SOC single point with band energies (5 atoms, 36 k-points, bands at 10 k-points, cell with vacuum): 76 s on 4 vCPUs (Intel Xeon).", "r²SCAN+rVV10+SOC single point with band energies (5 atoms, 36 k-points, with a search for the band edges, cell with vacuum): 51 s on 16 vCPUs (Intel Xeon).", "Together these used 36 vCPU-minutes."]}}